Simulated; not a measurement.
{"formula": "KLiMn2Si4O12", "space_group": "C2/m", "property": "refractive index and optical absorption", "method": {"name": "r²SCAN+U by independent particles, moved to HSE06's gap, without excitons, local fields, phonons or spin–orbit coupling", "program": "dft", "known_error": "We have no test on magnets, and in our tests on 54 other crystals with direct gaps over 1.2 eV, it missed the refractive index measured below the gap by 3% on average."}, "notes": ["In a magnet one shift for all transitions is crude, and those within an ion's own shell, which colour many such crystals, are missing.", "The onsets share the error of HSE06's gap. In our tests on 44 magnetic insulators of 3d metals, HSE06 missed the measured gap, mostly an edge of absorption, by 0.7 eV on average, and was usually too wide.", "Coordinates of k are in the reciprocal axes of the conventional cell.", "The remaining notes are on the crystal's structure and ground state.", "In our tests on oxides, the gap in r²SCAN with a U missed measured ones by 0.5 eV on average, and was about as often too wide as too narrow.", "r²SCAN+U can choose the wrong magnetic order, or give one to a crystal that really has none."], "values": {"refractive_index_at_long_wavelengths": 1.69, "electronic_permittivity": 2.85, "refractive_index_at_589_nm": 1.71, "refractive_index_at_589_nm_by_polarisation": {"at 32° from a": 1.62, "at 24° from c": 1.73, "along b": 1.77}, "birefringence_at_long_wavelengths": 0.132, "birefringence_at_589_nm": 0.148, "abbe_number": 43, "onset_of_direct_absorption_at_1_per_μm_eV": 4.34, "onset_above_band_gap_eV": 0.04, "onset_of_direct_absorption_at_10_per_μm_eV": 5.85, "direct_absorption_at_589_nm_per_μm": 0, "efficiency_of_an_ideal_solar_cell_0.5_μm_thick_by_direct_absorption_percent": 0.0}, "measured": ["Measured: refractive index 1.636 (norrishite 1M, single crystal, at 589 nm, least principal value).", "Measured: refractive index 1.687 (norrishite 1M, single crystal, at 589 nm, middle principal value)."], "structure": {"cell": {"a": 5.296, "b": 8.93, "c": 10.081, "beta": 97.83}, "sites": [["K", "2a", 0, 0, 0], ["Li", "2d", 0, 0.5, 0.5], ["Mn", "4h", 0, 0.1528, 0.5], ["Si", "8j", 0.0621, 0.3296, 0.2268], ["O", "4i", 0.1098, 0, 0.3969], ["O", "4i", 0.4528, 0, 0.8318], ["O", "8j", 0.106, 0.3212, 0.386], ["O", "8j", 0.2043, 0.2495, 0.8395]], "relaxed_in": "r²SCAN+U (U = 1.7 eV on Mn)", "starting_structure": "a measured one from the Crystallography Open Database"}, "ground_state": {"method": "r²SCAN+U", "program": "dft", "energy_above_hull_meV_per_atom": 0, "magnetic_order": "antiferromagnetic"}, "notes_on_the_results": {"notes": ["Every transition is moved up by 1.58 eV, which makes the least direct gap 4.34 eV, as in HSE06. The band gap in HSE06 is 4.29 eV, and without phonons nothing is absorbed between the two.", "The transition across r²SCAN+U's least direct gap, at the zone-boundary point k = (0.5, 0.5, −0.5), is weak: its Kane energy 2|p|²/m is 0.02 eV, as a mean over polarisations. No transition at that point up to 3.0 eV higher has a mean Kane energy of 1 eV.", "Up to 11 eV, the mean ε₂, smoothed, has 7 peaks, of which the lowest in energy and the most prominent are 0.31 at 5.1 eV, 2.4 at 6.0 eV, 2.1 at 6.8 eV and 1.9 at 8.2 eV."]}, "run_times": {"this_property": ["HSE06 single point with band energies (20 atoms, 30 k-points, bands at 7 k-points, spin-polarised): 76 s on 16 vCPUs (AMD EPYC).", "r²SCAN+U single point with independent-particle optics, 2 runs (20 atoms, 192 k-points, spin-polarised): 49 s (1 k-point for the optics, 40 empty bands) and 11 min (64 empty bands) on 16 vCPUs (AMD EPYC).", "Together these used 3.5 vCPU-hours."]}}